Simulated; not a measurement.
{"material": "amorphous Al₂O₃", "defect": "interstitial Br", "method": "These results are calculated by density functional theory, in the hybrid HSE06 unless a key names another functional. The film is modelled by 6 periodic cells, with no surface, which were chosen from 8 for a low energy and a wide gap. First the learned potential PET-MAD-S 1.6 quenched them from the melt at about 60 K/ps, with springs to keep hot anions from pairing. r²SCAN then aged each by keeping whichever of over 100 local disturbances lowered it, and r²SCAN+rVV10 relaxed it to zero stress. Plain r²SCAN then relaxed its atoms once more. Each site is a random hollow of a cell. The film only relaxes about the defect, and isn't melted or annealed with it, so an impurity that was there during growth may be bonded otherwise. The search can move the defect by a bond or more, and to another place at each charge. Our plane-wave PAW DFT code relaxed each charge at fixed volume and spin, first in r²SCAN (500 eV) from distorted starts and from the neighbouring charges' structures, and then in HSE06 (450 eV) from the best of those, at the k-point (¼, ¼, ¼), with Γ too for the band edges. Spin–orbit coupling and zero-point motion are left out. Charged cells have Kumagai and Oba's correction, and vertical levels that of Gake et al., both in our own code, with the film's dielectric constants from perturbation theory in r²SCAN, at Γ in one to three of its cells.", "known_error": "In our tests, mostly on vacancies, H and main-group guests in oxides and nitrides, a site's thermodynamic level in HSE06 moved by 0.05 eV in VASP at the same structures (root mean square), by 0.2 in a cell four times as large, and by 0.2 with 60% more starts, which moved a mean of six sites by 0.1. Most hardly moved, and a few by 1 eV or more. Those starts moved HSE06's vertical levels by 0.4 eV, and formation energies in both HSE06 and r²SCAN by 0.2, apart from two sites in Si₃N₄. Where we compared them, HSE06's gaps of such cells lay from about 1.5 eV under measured ones (SiO₂ and AlN) to about 1 over (Nb₂O₅), so whether a level near an edge is in a real film's gap isn't settled.", "check_against_measurements": "In HSE06, eleven vertical levels in amorphous oxides were 0.9 eV from measured absorption, photoemission and detrapping energies (root mean square), which misses our bar of 0.6, though an absorption also has the attraction that these leave out. The error in a change was 1.2 eV, against 2.1 for predicting none. HSE06's thermodynamic levels in two silicate glasses failed against redox potentials in melts: under 80% of pairs were in order, and changes were worse than predicting none. A melt compensates each charge and these cells don't, and the errors follow the defect's charge, by about 1 eV for each unit.", "definitions": "A level is the Fermi level at which two relaxed charges are equal in energy, whatever barrier lies between them. A vertical level keeps the atoms of its first charge, and has no attraction between electron and hole. Each method's edges are its own highest filled and lowest empty levels of the same cell with nothing added. They can be tail states, and they and the film's own traps can lie on the miscoordinated atoms that a fast quench leaves. U is the level at which a charge gains an electron less that at which it loses one. It is given only at sites where every carrier is on or beside the defect, so its mean needn't be the difference of the mean levels. A carrier counts as spread if under about half of it lies in a sphere of 15 atoms' volume. So small a cell can't hold a shallow, hydrogen-like state. A state with no unpaired electron is spin-restricted. Each method has its own state of each charge, which is the lowest that it found, except that one with a spread carrier has to be 0.7 eV lower to count, and one with a carrier trapped elsewhere 0.5 eV. Charges that weren't tried can be lower, as the film itself can trap further carriers. A bond is any contact within 0.45 Å of the covalent radii's sum that no third atom bridges at over 80°. Formation energies have the Fermi level at the method's own valence edge, and exchange atoms with solid Br₂. They leave out what the glass itself gained, where undoing the defect shows a gain.", "charges_tried": ["+1", "0", "−1"], "sites": 6, "levels": [{"charges": "+1/0", "above_valence_edge_in_hse06_ev": {"mean": 2.19, "standard_deviation": 0.18, "sites": 6}, "below_conduction_edge_in_hse06_ev": {"mean": 3.27, "standard_deviation": 0.27, "sites": 6}, "above_valence_edge_by_site_in_hse06_ev": [2.0, 2.32, 2.14, 2.16, 2.48, 2.05], "above_valence_edge_in_r2scan_ev": {"mean": 1.22, "standard_deviation": 0.2, "sites": 6}}, {"charges": "0/−1", "above_valence_edge_in_hse06_ev": {"mean": 1.48, "standard_deviation": 0.27, "sites": 6}, "below_conduction_edge_in_hse06_ev": {"mean": 3.99, "standard_deviation": 0.23, "sites": 6}, "above_valence_edge_by_site_in_hse06_ev": [1.58, 1.74, 1.44, 1.56, 0.97, 1.57], "above_valence_edge_in_r2scan_ev": {"mean": 0.71, "standard_deviation": 0.29, "sites": 6}}, {"charges": "+1/−1", "above_valence_edge_in_hse06_ev": {"mean": 1.83, "standard_deviation": 0.11, "sites": 6}, "below_conduction_edge_in_hse06_ev": {"mean": 3.63, "standard_deviation": 0.15, "sites": 6}, "above_valence_edge_by_site_in_hse06_ev": [1.79, 2.03, 1.79, 1.86, 1.72, 1.81], "above_valence_edge_in_r2scan_ev": {"mean": 0.96, "standard_deviation": 0.12, "sites": 6}}], "vertical_levels": [{"from_charge": "+1", "to_charge": "0", "above_valence_edge_in_hse06_ev": {"mean": 5.25, "standard_deviation": 0.14, "sites": 6}, "below_conduction_edge_in_hse06_ev": {"mean": 0.22, "standard_deviation": 0.26, "sites": 6}, "above_valence_edge_by_site_in_hse06_ev": [5.27, 5.15, 5.12, 5.19, 5.25, 5.5], "notes_on_hse06": ["At 1 of the 6 sites it lies within the conduction band."]}, {"from_charge": "0", "to_charge": "+1", "above_valence_edge_in_hse06_ev": {"mean": -0.35, "standard_deviation": 0.11, "sites": 5}, "below_conduction_edge_in_hse06_ev": {"mean": 5.8, "standard_deviation": 0.19, "sites": 5}, "above_valence_edge_by_site_in_hse06_ev": [-0.4, -0.23, null, -0.47, -0.25, -0.44], "notes_on_hse06": ["At 5 of the 6 sites it lies within the valence band.", "At 1 of the 6 sites there is no value, as a carrier lay away from the defect, the orbital nearest the gap wasn't the defect's, the changed state wasn't found on it, or a calculation failed. The mean leaves such sites out."]}, {"from_charge": "0", "to_charge": "−1", "above_valence_edge_in_hse06_ev": {"mean": 3.61, "standard_deviation": 0.29, "sites": 6}, "below_conduction_edge_in_hse06_ev": {"mean": 1.86, "standard_deviation": 0.3, "sites": 6}, "above_valence_edge_by_site_in_hse06_ev": [3.85, 3.87, 3.25, 3.29, 3.82, 3.55]}, {"from_charge": "−1", "to_charge": "0", "above_valence_edge_in_hse06_ev": {"mean": 0.26, "standard_deviation": 0.01, "sites": 2}, "below_conduction_edge_in_hse06_ev": {"mean": 5.09, "standard_deviation": 0.1, "sites": 2}, "above_valence_edge_by_site_in_hse06_ev": [null, null, null, 0.27, null, 0.25], "notes_on_hse06": ["At 4 of the 6 sites there is no value, as a carrier lay away from the defect, the orbital nearest the gap wasn't the defect's, the changed state wasn't found on it, or a calculation failed. The mean leaves such sites out."]}], "u_by_charge_in_hse06_ev": {"0": {"mean": -0.71, "standard_deviation": 0.4, "sites": 6}}, "states_in_hse06": [{"charge": "+1", "sites_by_where_its_carriers_lie": {"on or beside the defect": 6}, "sites_where_it_is_the_lowest_of_the_charges_tried_somewhere_in_the_gap": 6, "sites_by_unpaired_electrons": {"0": 6}, "sites_with_a_new_bond_between_anions": {"Br–O": 6}, "bonds_of_the_added_Br": {"O": {"mean_number": 1.8, "mean_length_angstrom": 2.01}, "Al": {"mean_number": 1.2, "mean_length_angstrom": 2.61}}, "formation_energy_in_r2scan_ev": {"mean": 2.1, "standard_deviation": 0.9, "sites": 6}}, {"charge": "0", "sites_by_where_its_carriers_lie": {"on or beside the defect": 6}, "sites_where_it_is_the_lowest_of_the_charges_tried_somewhere_in_the_gap": 0, "sites_by_unpaired_electrons": {"1": 6}, "sites_by_element_with_most_spin": {"O": 3, "Br": 3}, "spin_on_the_added_Br_where_the_state_has_unpaired_electrons": {"mean": 0.42, "standard_deviation": 0.12, "sites": 6}, "bonds_of_the_added_Br": {"Al": {"mean_number": 1.5, "mean_length_angstrom": 2.55}, "O": {"mean_number": 0.3, "mean_length_angstrom": 2.29}}, "formation_energy_in_r2scan_ev": {"mean": 3.32, "standard_deviation": 0.84, "sites": 6}}, {"charge": "−1", "sites_where_it_is_the_lowest_of_the_charges_tried_somewhere_in_the_gap": 6, "sites_by_unpaired_electrons": {"0": 6}, "bonds_of_the_added_Br": {"Al": {"mean_number": 2.3, "mean_length_angstrom": 2.51}}, "formation_energy_in_r2scan_ev": {"mean": 4.03, "standard_deviation": 0.81, "sites": 6}}], "film": {"cells": 6, "atoms_in_a_cell": {"Al": 44, "O": 66}, "atoms_of_all_its_cells_by_number_of_bonds_in_r2scan": {"Al": {"4": 123, "5": 122, "6": 19}, "O": {"2": 13, "3": 342, "4": 41}}, "density_in_r2scan_rvv10_g_per_cm3": 3.18, "static_dielectric_constant_in_r2scan": 7.95, "electronic_dielectric_constant_in_r2scan": 2.79, "gap_in_hse06_ev": 5.46, "gap_in_r2scan_ev": 4.36, "cells_found_to_trap_one_hole_stably_with_nothing_added_in_hse06": "6 of 6", "level_of_that_hole_above_valence_edge_in_hse06_ev": {"mean": 0.62, "standard_deviation": 0.25, "sites": 6}, "cells_found_to_trap_one_electron_stably_with_nothing_added_in_hse06": "0 of 6"}, "run_times": ["a batch of r²SCAN relaxations in our DFT code, 101 runs (110 to 111 atoms): 11 to 617 s each on 16 vCPUs (AMD EPYC, Intel Xeon).", "a batch of r²SCAN single points in our DFT code, 6 runs (110 atoms): 9 to 12 s each on 16 vCPUs (AMD EPYC).", "a batch of HSE06 relaxations in our DFT code, 31 runs (110 to 111 atoms): 44 to 339 s each on 16 vCPUs (AMD EPYC, Intel Xeon).", "a batch of HSE06 single points in our DFT code, 12 runs (110 to 111 atoms): 19 to 460 s each on 16 vCPUs (AMD EPYC)."]}